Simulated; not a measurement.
{"formula": "Sc5HfRh6", "space_group": "Cmmm", "property": "electric field gradients and quadrupole couplings", "method": {"name": "r²SCAN", "program": "dft", "known_error": "In our tests on 74 crystals, 83 quadrupole couplings of various elements lay typically 10% from the measured ones, and within 25% four times in five, though small ones can be far off."}, "notes": ["Spin–orbit coupling is left out, which can move the gradients at and beside Hf. In our tests it moved some heavy elements' by next to nothing, and Bi's in Bi₂Se₃ by over half."], "caution": "Some of these results are doubtful; see the notes after them.", "structure": {"cell": {"a": 4.549, "b": 13.646, "c": 6.456}, "sites": [["Sc", "2a", 0, 0, 0], ["Sc", "4i", 0, 0.3332, 0], ["Sc", "4j", 0, 0.3316, 0.5], ["Hf", "2d", 0, 0, 0.5], ["Rh", "4l", 0, 0.5, 0.2542], ["Rh", "8n", 0, 0.1648, 0.2509]], "relaxed_in": "r²SCAN", "starting_structure": "a calculated one from the Alexandria database"}, "values": {"sites": null}, "ground_state": {"method": "r²SCAN", "program": "dft", "energy_above_hull_meV_per_atom": 0, "magnetic_order": "none"}, "notes_on_the_results": {"notes": ["The gradients are for atoms at rest. Vzz is the tensor's principal value of largest size, in 10²¹ V/m², and η its asymmetry. C_Q is the size of eQVzz/h, for ⁴⁵Sc, which has spin 7/2 and Q = −220 mb (Stone, IAEA, INDC(NDS)-0833, 2021). A site's number counts its element's sites in the structure's order. None is given as a value, since a gradient at Sc didn't settle.", "At Sc1, Vzz = +0.46 along a and η = 0.18, so ⁴⁵Sc has C_Q = 2.42 MHz and its highest NQR line at 0.517 MHz. A coarser mesh of k-points changes it by 12%.", "The gradient at Sc2 didn't settle, since its Vzz of about +0.21 changes by 0.06 on a coarser mesh of k-points.", "The gradient at Sc3 didn't settle, since its Vzz of about −0.05 changes by 0.06 on a coarser mesh of k-points.", "Vzz at other sites: Hf −0.56 (with η = 0.85, so of unsure sign), Rh1 −0.57, Rh2 +0.36. Vzz at Hf and Rh2 is unsure, since it changes much with the k-points.", "At another element's site that isn't called unsure, a coarser mesh of k-points may change the gradient by up to a quarter, or by 0.04 × 10²¹ V/m² where it is small."]}, "run_times": {"this_property": ["r²SCAN single point with electric field gradients (12 atoms, 960 k-points): 24 s on 16 vCPUs (Intel Xeon).", "r²SCAN single point with electric field gradients (12 atoms, 432 k-points): 40 s on 4 vCPUs (AMD EPYC).", "Together these used 9.1 vCPU-minutes."]}}